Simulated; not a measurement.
{"formula": "BaTe", "space_group": "Fm-3m", "property": "self-trapping of a carrier as a small polaron", "of": {"carrier": "electron"}, "method": {"name": "r²SCAN+rVV10 supercell at one k-point, searched from several distortions in PBEsol, with the carrier's self-interaction avoided by taking its energy from an orbital of the distorted, neutral cell and its forces from a run with a twentieth of it", "program": "VASP 6.6.1, with our DFT code for the permittivities", "known_error": "In 34 cases in oxides and halides, of which only three were free holes, it agreed with measurement on whether a carrier traps itself."}, "notes": ["A starting distortion around a single atom was calculated for Ba, and for no other element.", "The values leave out spin–orbit coupling.", "The remaining notes are on the crystal's structure and ground state.", "The gap in r²SCAN+rVV10 is typically 20 to 30% too narrow, by our tests.", "With spin–orbit coupling a gap in r²SCAN+rVV10 is usually too narrow, so it needn't be nearer the real one than the gap without."], "values": {"trapping_energy_eV": 0.0}, "structure": {"cell": {"a": 7.016}, "sites": [["Ba", "4a", 0, 0, 0], ["Te", "4b", 0.5, 0.5, 0.5]], "relaxed_in": "r²SCAN+rVV10", "starting_structure": "a measured one from the Crystallography Open Database"}, "ground_state": {"method": "r²SCAN+rVV10", "program": "our DFT code", "energy_above_hull_meV_per_atom": 0, "magnetic_order": "none"}, "notes_on_the_results": {"notes": ["The supercell has 54 atoms, and its images lie 14.9 Å apart. In that cell, at one mean-value k-point, away from Γ, VASP relaxed one starting distortion with PBEsol, in which it never bound the electron, and then that one with r²SCAN+rVV10. In r²SCAN+rVV10, at that k-point, the undistorted cell's lowest empty orbital is 81% on Ba and 19% on Te, counting only what lies within spheres about the atoms, which would miss much of it if it is s-like.", "No self-trapped electron was found. From the likeliest starting structure it spread too far to count as localised in both functionals, even when the forces that it exerts on the atoms were artificially increased. So the trapping energy is given as 0. A large polaron, wider than the cell, isn't ruled out."]}, "run_times": {"this_property": ["Our DFT code, r²SCAN single point, 2 runs (2 atoms): 5 s (5×5×5 k-mesh) and 5 s (432 k-points) on 4 vCPUs (AMD EPYC).", "Our DFT code, r²SCAN single point with band energies, 3 runs (2 atoms, 5×5×5 k-mesh): from 3 s (bands at 12 k-points) to 4 s (bands at 6 k-points) on 4 vCPUs (AMD EPYC), summing to 11 s.", "Our DFT code, r²SCAN DFPT Γ-point phonons, permittivity and Born charges with their ground state (2 atoms, 6×6×6 k-mesh, further k-points of its own for the field's response): 11 s on 4 vCPUs (Intel Xeon 6975P-C)."]}}